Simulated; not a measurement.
{"formula": "CuNi9O10", "space_group": "P-1", "property": "surface energy and band edges", "of": {"face": "(1 2 0)", "termination": "O, with CuNi9O8 at 0.12 Å beneath it as cut"}, "method": {"name": "r²SCAN+U (U = 2.4 eV on Ni) on a slab", "program": "dft", "known_error": "Magnets with a gap are untested, and on ten faces of other crystals ionisation energies were on average 0.8 eV too low in r²SCAN and 0.4 eV off in HSE06, and up to 1.7 and 1.1 too low. No slab in those tests had a U."}, "notes": ["The slab was started in the crystal's magnetic order, and no other was tried at the face.", "The moments are sizes, for each element's outermost atoms, however deep those lie. Each is within a sphere whose radius is about 0.4 of its atom's shortest bond, so a change in that bond at the face changes the value by that alone.", "The cut breaks 20.8 Ni–O (2.02 to 2.13 Å) and 2.3 Cu–O (2.24 Å) bonds per nm², for the two new faces together.", "With a U, the d or f electrons at a face may have several states, and no other was sought.", "The slab is bare and stoichiometric. A learned potential (PET-OMat) chose its cut and starting positions, from which r²SCAN+U relaxed it, with its middle held. A reconstruction may have been missed.", "The remaining notes are on the crystal's structure and ground state.", "r²SCAN binds monovalent Cu in oxides too weakly against divalent Cu and the metal, by about 0.1 eV for each Cu atom in our test against measurement. So it makes Cu₂O unstable against CuO and Cu, though the real one is stable.", "r²SCAN+U can choose the wrong magnetic order, or give one to a crystal that really has none."], "caution": "Some of these results are doubtful; see the notes after them.", "values": {"surface_energy_J_per_m2": 1.01, "ionisation_energy_eV": 4.37, "electron_affinity_eV": 3.72, "gap_at_face_eV": 0.65, "tensile_surface_stress_averaged_over_directions_N_per_m": 3.6, "outer_atoms_move_out_from_slab_middle_A": {"O": 0.07}, "moment_within_spheres_of_topmost_atoms_μB": {"Ni": 1.65, "Cu": 0.62}, "their_moment_within_spheres_in_the_crystal_μB": {"Ni": 1.65, "Cu": 0.62}}, "structure": {"cell": {"a": 5.111, "b": 5.928, "c": 6.589, "alpha": 102.6, "beta": 97.57, "gamma": 105.79}, "sites": [["Cu", "1a", 0, 0, 0], ["Ni", "1c", 0, 0.5, 0], ["Ni", "2i", 0.2, 0.9004, 0.4004], ["Ni", "2i", 0.2018, 0.4017, 0.3992], ["Ni", "2i", 0.3971, 0.2959, 0.8013], ["Ni", "2i", 0.4002, 0.796, 0.7998], ["O", "2i", 0.0973, 0.4475, 0.6988], ["O", "2i", 0.1001, 0.9492, 0.7015], ["O", "2i", 0.2918, 0.8568, 0.097], ["O", "2i", 0.3158, 0.3713, 0.1069], ["O", "2i", 0.4986, 0.2472, 0.4988]], "relaxed_in": "r²SCAN+U (U = 2.4 eV on Ni)", "starting_structure": "a calculated one from the Materials Project", "slab": {"atoms": 160, "thickness_A": 17.0, "surface_cell": {"a": 6.59, "b": 13.14, "gamma": 90.2}}}, "ground_state": {"method": "r²SCAN+U", "program": "dft", "energy_above_hull_meV_per_atom": 26, "magnetic_order": "ferrimagnetic", "kind_of_order_is_decided_in_this_method": false}, "notes_on_the_results": {"notes": ["HSE06 wasn't run on this slab, and so gives no band edges, but it gives the crystal a gap of 2.82 eV.", "The surface stress isn't converged with thickness: a thinner slab gives 2.5 N/m.", "The remaining notes are on the crystal's structure and ground state.", "The magnetic order is undecided, since the lowest states are too close to rank with confidence.", "The gap depends on the order: in r²SCAN+U and on the same k-points, another state, with opposed spins and no net moment, has a gap that is 0.06 eV wider.", "The crystal has moments on Cu, which has no U, and in our tests on such compounds the gap in r²SCAN+U was typically a third of HSE06's."]}, "run_times": {"this_property": ["The learned potential PET-OMat, first guess at the structure, which DFT may not use (20 atoms): 7 s on 4 vCPUs (Intel Xeon).", "The learned potential PET-OMat, screening and relaxations of candidate slabs, 6 runs: from 11 s (at most 96 atoms) to 3.7 min (at most 96 atoms, 12 faces) on 16 vCPUs, summing to 7.0 min.", "r²SCAN+U relaxation in a fixed cell (100 atoms, 8 k-points, spin-polarised, cell with vacuum, 5 steps): 12 s on one H100 GPU.", "r²SCAN+U relaxation in a fixed cell, 5 runs (8 k-points, spin-polarised, cell with vacuum): from 3.0 min (100 atoms, 4 steps) to 16 min (160 atoms, 10 steps) on 16 vCPUs, summing to 37 min.", "r²SCAN+U single point (100 atoms, 15 k-points, spin-polarised, cell with vacuum): 10 s on one H100 GPU.", "r²SCAN+U single point, 3 runs (20 atoms, spin-polarised): from 2.1 min (240 k-points) to 4.0 min (255 k-points) on 4 vCPUs, summing to 9.3 min.", "r²SCAN+U single point, 5 runs (spin-polarised, cell with vacuum): from 2.4 min (100 atoms, 10 k-points) to 12 min (100 atoms, 15 k-points) on 16 vCPUs, summing to 31 min.", "r²SCAN+U single point with band energies, 5 runs (spin-polarised): from 13 s (20 atoms, 120 k-points, bands at 1 k-point) to 19 min (160 atoms, 10 k-points, bands at 22 k-points, cell with vacuum) on 16 vCPUs, summing to 41 min.", "HSE06 single point with band energies (20 atoms, 48 k-points, bands at 6 k-points, spin-polarised): 98 s on 16 vCPUs (AMD EPYC).", "Together these used 32 vCPU-hours and 22 s of an H100.", "These runs were for 3 cuts of its faces together."]}}